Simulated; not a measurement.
{"formula": "Ca3Ru4Si4", "space_group": "I-43m", "property": "relaxed structure and formation energy", "method": {"name": "r²SCAN", "program": "dft", "known_error": "On alloys and other crystals with few anions or none in our tests, it missed measured formation enthalpies by 0.05 eV per atom and volumes by 1.5% on average. Its competing phases and elements may have used any of our builds. Put on one zero, their energies agreed within 0.13 meV per atom in nine of ten, but about one magnetic run in fifty ended in another state."}, "notes": ["A learned potential took the relaxation's first steps, and DFT finished it. No distortion of lower symmetry was looked for, except any that an order of spins or orbitals brings, so the crystal may be unstable against one.", "The hull is built from a list of measured and predicted phases of these elements, in the same method. Most of those were relaxed by a learned potential and then loosely by DFT, which in a few left the potential's cell as it was.", "In our tests the cohesive energies of 22 transition metals missed by 0.4 eV per atom on average, and a compound carries its elements' errors in proportion.", "The states at the Fermi level are averaged over about 0.1 eV.", "The formation energy is relative to fcc Ca, hcp Ru and diamond Si.", "Our list of phases has no other structure of this formula, so none was compared."], "values": {"formation_energy_eV_per_atom": -0.712, "energy_above_hull_meV_per_atom": 39, "cohesive_energy_eV_per_atom": 5.27, "band_gap_eV": 0.0, "states_at_fermi_level_per_eV_per_atom": 0.24, "unenhanced_sommerfeld_coefficient_mJ_per_K2_per_mol_of_atoms": 0.57, "density_g_per_cm3": 5.2, "volume_Å3_per_atom": 18.47, "magnetic_order": "none", "dimensions_of_bonding": 3, "is_polar": false, "nearest_neighbours_Å": {"Ru–Si": 2.34, "Ca–Si": 3.03}, "neighbours": {"Ca": "8 Si (4 at 3.03 and 4 at 3.60 Å), 4 Ru at 3.05 Å and 4 Ca at 3.70 Å", "Ru": "4 Si (1 at 2.34 and 3 at 2.40 Å), 3 Ru at 2.87 Å and 3 Ca at 3.05 Å", "Si": "4 Ru (1 at 2.34 and 3 at 2.40 Å) and 6 Ca (3 at 3.03 and 3 at 3.60 Å)"}, "shortest_distances_of_other_pairs_Å": {"Si–Si": 3.78}, "lowest_mixture_of_other_formulas": [{"formula": "CaRuSi", "space_group": "P4/nmm", "share_of_atoms": 0.545, "formation_energy_eV_per_atom": -0.721, "structure_is_from": "OQMD"}, {"formula": "CaRu2Si2", "space_group": "I4/mmm", "share_of_atoms": 0.455, "formation_energy_eV_per_atom": -0.786, "structure_is_by_analogy": true}], "energy_above_that_mixture_meV_per_atom": 39}, "structure": {"cell": {"a": 7.407}, "sites": [["Ca", "6b", 0, 0.5, 0.5], ["Ru", "8c", 0.1371, 0.1371, 0.1371], ["Si", "8c", 0.3194, 0.3194, 0.3194]], "relaxed_in": "r²SCAN", "before_relaxation": {"source": "a calculated one from the Alexandria database", "space_group": "I-43m", "cell": {"a": 7.452}, "sites": [["Ca", "6b", 0, 0.5, 0.5], ["Ru", "8c", 0.1373, 0.1373, 0.1373], ["Si", "8c", 0.3191, 0.3191, 0.3191]]}}, "notes_on_the_results": {"notes": ["No lower state came from starting with parallel spins.", "It has no gap, as the valence and conduction bands overlap, by at least 0.46 eV."]}, "run_times": {"relaxation_and_ground_state": ["The learned potential PET-MAD, first guess at the structure, which DFT may not use (11 atoms): 12 s on 4 vCPUs (AMD EPYC).", "r²SCAN single point, 5 runs (11 atoms): from 9 s (6×6×6 k-mesh, light settings) to 17 s (6×6×6 k-mesh, spin-polarised, light settings) on 4 vCPUs (AMD EPYC), summing to 73 s.", "r²SCAN relaxation (11 atoms, 6×6×6 k-mesh, 4 steps): 16 s on 4 vCPUs (AMD EPYC).", "r²SCAN single point with band energies, 3 runs (11 atoms, 6×6×6 k-mesh): from 11 s (bands at 9 k-points) to 18 s (bands at 50 k-points) on 4 vCPUs (AMD EPYC), summing to 41 s.", "r²SCAN single point with band energies (11 atoms, 6×6×6 k-mesh, bands at 146 k-points): 13 s on 16 vCPUs (AMD EPYC).", "Together these used 13 vCPU-minutes."]}}